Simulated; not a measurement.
{"material": "amorphous SiO₂/largely crystalline HfO₂ with an oxide layer of 75% Sn and 25% Ce", "family": "dipole layers between amorphous silica and largely crystalline hafnia", "design": {"dopant": "Sn", "codopant": "Ce", "share": 25}, "added_cations_1e14_per_cm2": {"Ce": 1.81, "Sn": 5.44}, "method": "Learned potentials made this structure. NEP89 quenched the two films, and PET-MAD relaxed them, and then, with every mass set to 25 u, melted the middle of the stack at 5000 K, held it at 3200 K for 4.5 ps, cooled it to 1400 K in 9 ps and then to 100 K, and relaxed it. r²SCAN at 500 eV (PAW, Γ point, dipole correction) then relaxed it for up to 12 steps, towards 0.12 eV/Å. Atoms tagged 0 stayed where the potentials put them, and those tagged 2 moved as one body. The undoped stacks' and crystalline oxides' values were calculated beforehand in the DFT code, with the same PAW files. A threshold shift is the vacuum step of a blank, which is the same stack with a layer of HfO₂, less this stack's.", "check_against_measurements": "This method missed its check: for six elements, differences between mean shifts were 0.32 V off, where 0.25 was allowed and predicting no change gives 0.44. That supports a large change's direction, and not its size. The other quantities are unchecked. No measured shift was compared for Ce. No measured shift was compared for Sn.", "limits": "There is no silicon channel, gate metal or fixed charge, and the layer was put at the interface by hand. The potentials have no explicit long-range electrostatics. PET-MAD's energies favour large dipoles more than r²SCAN's do, so it probably exaggerates differences between layers. The slab's free faces can set its gap. The melt's height is fixed by an assumed volume for each oxide, which the added thickness mostly repeats.", "note": "This is one small glass. Its step scatters from glass to glass by 0.6 to 1.2 V, depending on the layer, so only the mean of many is a prediction. A state's shares are as the DFT code divides it among the atoms, and another division would give other shares.", "zero_of_the_shifts": "The blank only adds HfO₂ to HfO₂, which should shift nothing, yet its vacuum step lies 0.26 ± 0.05 V from that of the stack with no layer, for an unknown cause. So the zero of these shifts is unsure by about that much, and those from the blank were mostly more negative than the measured ones. This layer's mean shift is negative from the blank and positive from the stack with no layer, so the calculation doesn't show which way it moves a threshold.", "threshold_shift_of_all_cells_V": {"mean": -0.17, "standard_error": 0.061, "cells": 120, "mean_from_the_stack_with_no_layer": 0.108}, "r2SCAN": {"vacuum_step_hafnia_less_silica_eV": -1.841, "slab_gap_eV": 2.01, "highest_filled_state_shares": {"O": 0.92, "Si": 0.01, "Hf": 0.03, "Sn": 0.01, "Ce": 0.03}, "lowest_empty_state_shares": {"O": 0.03, "Si": 0.0, "Hf": 0.0, "Sn": 0.0, "Ce": 0.97}, "threshold_shift_V": 0.016, "largest_force_left_eV_per_angstrom": 0.969, "dopants": {"Ce": {"effective_coordination_number": 2.88, "oxygen_bond_angstrom": 2.019, "share_of_its_oxygens_on_Si": 0.4, "share_of_its_oxygens_on_Hf": 0.4}, "Sn": {"effective_coordination_number": 4.86, "oxygen_bond_angstrom": 2.022, "share_of_its_oxygens_on_Si": 0.3, "share_of_its_oxygens_on_Hf": 0.74}}, "Si_O_Si_bridges": 41, "oxygens_on_one_Si": 14, "O_O_bonds": 0}, "structure_from_the_learned_potentials": {"cell_angstrom": [10.5, 10.5, 29.0], "elements": "O Si O O O O O O Si Si O O O Si O O O Si O O Si O O O Si Si O Si Si Si Si O O O O O O Si Si O Si O Si O O O O O Si Si O O O Si O O O Si O O Si O Si O O Si Si O O O O O Hf O O O Hf O O O O O O O O O Hf O Hf O O O O O O O Hf O O O O O Hf O Hf O O O Hf O Hf Hf Hf O O O Hf O Hf Hf O O O Hf Hf O Hf O Hf O O Hf O O O Hf O Hf Hf Hf O Hf O O O Sn Sn Sn O O O O Sn O O O O Sn Sn O Ce O Ce O O O O O", "tags": "110000110001111101010001101100011000100010010101110001001001010101101000212111222211222212122122111221111212222212121111211221222122111112122111111111111111111111111111", "positions_angstrom": [[1.074, 4.492, 11.468], [0.672, 1.285, 9.136], [7.84, 9.416, 5.506], [8.157, 5.403, 7.296], [1.144, 0.239, 5.753], [3.814, 4.537, 5.494], [7.263, 8.88, 10.104], [7.064, 0.854, 9.381], [5.002, 1.686, 6.029], [2.759, 5.348, 6.456], [5.724, 2.92, 5.283], [9.55, 4.917, 9.554], [4.865, 10.016, 10.005], [0.669, 1.63, 13.904], [8.152, 6.782, 11.371], [3.309, 3.497, 11.111], [7.448, 3.324, 8.804], [8.882, 5.763, 12.462], [1.737, 1.59, 7.875], [9.897, 0.59, 13.78], [8.158, 5.497, 5.668], [0.932, 2.723, 5.555], [3.029, 6.828, 5.875], [7.198, 6.527, 16.588], [2.148, 3.565, 12.283], [9.995, 9.21, 8.559], [8.868, 9.134, 12.375], [10.217, 3.973, 10.724], [6.322, 9.556, 6.072], [4.019, 7.942, 6.491], [8.679, 4.283, 8.346], [5.058, 5.332, 9.858], [1.581, 0.413, 10.143], [1.177, 5.092, 6.355], [6.14, 9.698, 7.69], [0.122, 8.522, 5.51], [9.287, 0.682, 18.327], [4.744, 5.787, 8.353], [5.435, 4.437, 5.737], [9.903, 0.354, 8.608], [3.808, 6.84, 15.027], [5.652, 0.36, 5.412], [0.051, 3.935, 6.133], [2.884, 3.855, 13.678], [9.838, 3.474, 7.528], [5.789, 4.211, 12.027], [8.956, 8.503, 7.546], [4.224, 1.484, 12.825], [9.248, 9.58, 13.916], [6.327, 2.186, 8.879], [4.578, 7.365, 7.927], [5.369, 8.294, 5.659], [9.338, 4.465, 5.179], [8.475, 8.323, 11.006], [8.583, 6.984, 5.268], [2.973, 9.179, 6.4], [0.024, 2.549, 9.977], [1.333, 9.26, 6.357], [5.412, 1.902, 7.574], [5.245, 2.627, 9.996], [9.041, 8.372, 5.924], [1.929, 0.926, 14.634], [1.845, 1.586, 6.256], [9.844, 8.513, 10.053], [5.596, 4.886, 7.3], [4.838, 3.995, 10.787], [6.297, 9.915, 9.301], [3.397, 1.702, 5.846], [7.895, 9.391, 14.836], [3.217, 5.222, 8.039], [0.969, 8.95, 7.914], [6.674, 5.241, 5.039], [6.431, 7.852, 23.535], [2.749, 9.6, 12.585], [10.388, 6.114, 23.908], [3.81, 4.511, 18.449], [1.002, 7.483, 15.785], [9.279, 2.63, 20.168], [2.329, 9.61, 23.956], [5.134, 9.601, 23.905], [2.648, 4.354, 22.132], [10.428, 4.366, 21.945], [3.91, 9.621, 20.287], [6.408, 9.101, 17.677], [2.33, 6.104, 23.949], [7.904, 0.856, 22.144], [6.43, 0.853, 23.532], [7.576, 9.606, 23.961], [0.198, 4.322, 19.821], [10.435, 0.857, 21.948], [3.735, 7.849, 18.386], [10.38, 2.617, 23.899], [2.654, 0.855, 22.14], [10.286, 6.498, 12.754], [5.185, 7.847, 21.946], [7.906, 7.86, 22.15], [2.614, 9.68, 18.243], [8.89, 7.937, 18.426], [7.88, 5.623, 13.75], [5.177, 4.352, 21.939], [2.324, 2.609, 23.95], [6.463, 9.504, 20.193], [5.205, 0.719, 19.845], [1.294, 4.154, 17.868], [3.149, 9.816, 14.595], [10.436, 7.871, 21.956], [1.369, 2.649, 19.991], [7.9, 4.361, 22.138], [3.768, 6.104, 22.422], [7.571, 2.606, 23.95], [9.018, 6.11, 22.434], [1.18, 4.358, 23.528], [2.801, 2.559, 18.272], [5.183, 0.848, 21.944], [9.312, 9.6, 20.355], [5.133, 6.097, 23.9], [5.145, 7.941, 19.849], [0.303, 3.019, 14.614], [10.494, 7.784, 19.752], [7.976, 6.054, 18.376], [5.129, 2.605, 23.897], [2.522, 7.509, 14.218], [1.237, 9.477, 19.736], [1.186, 7.86, 23.538], [1.181, 0.858, 23.533], [4.054, 6.179, 20.366], [3.77, 9.605, 22.427], [7.576, 6.103, 23.959], [9.014, 2.61, 22.425], [6.435, 6.408, 19.578], [10.386, 9.618, 23.919], [3.764, 2.606, 22.42], [6.84, 4.078, 18.713], [10.472, 5.837, 15.809], [1.049, 7.517, 17.882], [8.217, 2.605, 18.352], [4.73, 8.213, 15.303], [6.426, 4.354, 23.527], [0.229, 0.844, 19.765], [9.022, 9.61, 22.439], [2.655, 7.857, 22.143], [5.235, 4.554, 19.828], [9.357, 4.555, 18.255], [9.255, 6.101, 20.276], [1.339, 2.107, 12.438], [6.658, 8.297, 15.915], [3.94, 2.328, 14.692], [6.215, 4.623, 13.863], [9.082, 4.22, 11.888], [1.47, 0.939, 18.138], [3.955, 0.732, 18.285], [6.829, 1.198, 18.81], [10.438, 3.954, 16.299], [2.889, 6.295, 16.268], [8.863, 2.79, 16.536], [1.326, 6.039, 19.902], [4.354, 2.62, 20.151], [2.604, 6.117, 18.312], [7.925, 9.781, 18.833], [5.746, 3.156, 14.985], [1.381, 7.814, 11.958], [4.533, 0.455, 15.241], [3.465, 0.694, 11.159], [3.109, 2.769, 16.413], [2.567, 7.055, 10.836], [10.427, 8.665, 14.569], [2.225, 9.201, 16.315], [4.807, 5.9, 14.277]]}, "structure_after_r2SCAN": {"cell_angstrom": [10.5, 10.5, 29.0], "elements": "O Si O O O O O O Si Si O O O Si O O O Si O O Si O O O Si Si O Si Si Si Si O O O O O O Si Si O Si O Si O O O O O Si Si O O O Si O O O Si O O Si O Si O O Si Si O O O O O Hf O O O Hf O O O O O O O O O Hf O Hf O O O O O O O Hf O O O O O Hf O Hf O O O Hf O Hf Hf Hf O O O Hf O Hf Hf O O O Hf Hf O Hf O Hf O O Hf O O O Hf O Hf Hf Hf O Hf O O O Sn Sn Sn O O O O Sn O O O O Sn Sn O Ce O Ce O O O O O", "tags": "110000110001111101010001101100011000100010010101110001001001010101101000212111222211222212122122111221111212222212121111211221222122111112122111111111111111111111111111", "positions_angstrom": [[1.148, 4.638, 11.275], [0.661, 1.3, 9.127], [7.84, 9.416, 5.506], [8.157, 5.403, 7.296], [1.144, 0.239, 5.753], [3.814, 4.537, 5.494], [7.234, 8.843, 10.038], [7.07, 0.837, 9.386], [5.002, 1.686, 6.029], [2.759, 5.348, 6.456], [5.724, 2.92, 5.283], [9.539, 4.963, 9.525], [4.844, 10.04, 10.002], [0.547, 1.842, 13.622], [8.134, 6.804, 11.351], [3.389, 3.513, 11.039], [7.448, 3.324, 8.804], [8.955, 5.848, 12.434], [1.737, 1.59, 7.875], [9.732, 0.881, 13.42], [8.158, 5.497, 5.668], [0.932, 2.723, 5.555], [3.029, 6.828, 5.875], [7.204, 7.091, 16.405], [2.184, 3.715, 12.135], [9.995, 9.21, 8.559], [8.716, 9.243, 12.29], [10.254, 4.034, 10.668], [6.322, 9.556, 6.072], [4.019, 7.942, 6.491], [8.679, 4.283, 8.346], [5.129, 5.341, 9.844], [1.561, 0.416, 10.131], [1.177, 5.092, 6.355], [6.14, 9.698, 7.69], [0.122, 8.522, 5.51], [9.377, 1.291, 18.092], [4.744, 5.787, 8.353], [5.435, 4.437, 5.737], [9.903, 0.354, 8.608], [3.828, 7.283, 14.836], [5.652, 0.36, 5.412], [0.051, 3.935, 6.133], [2.922, 4.112, 13.492], [9.838, 3.474, 7.528], [5.834, 4.218, 12.067], [8.956, 8.503, 7.546], [4.019, 1.389, 13.112], [9.105, 9.895, 13.748], [6.347, 2.169, 8.872], [4.578, 7.365, 7.927], [5.369, 8.294, 5.659], [9.338, 4.465, 5.179], [8.444, 8.342, 10.97], [8.583, 6.984, 5.268], [2.973, 9.179, 6.4], [0.024, 2.589, 9.944], [1.333, 9.26, 6.357], [5.412, 1.902, 7.574], [5.324, 2.626, 10.038], [9.041, 8.372, 5.924], [1.619, 1.028, 14.487], [1.845, 1.586, 6.256], [9.841, 8.514, 10.048], [5.596, 4.886, 7.3], [4.929, 4.025, 10.787], [6.276, 9.916, 9.293], [3.397, 1.702, 5.846], [7.715, 9.94, 14.646], [3.217, 5.222, 8.039], [0.969, 8.95, 7.914], [6.674, 5.241, 5.039], [6.574, 8.528, 23.28], [2.75, 9.754, 12.324], [10.53, 6.79, 23.653], [3.924, 5.129, 18.195], [1.002, 7.874, 15.581], [9.404, 3.26, 19.915], [2.472, 10.286, 23.701], [5.277, 10.277, 23.65], [2.791, 5.03, 21.877], [10.571, 5.041, 21.69], [4.071, 10.322, 20.022], [6.378, 9.642, 17.572], [2.473, 6.78, 23.694], [8.046, 1.531, 21.889], [6.572, 1.529, 23.277], [7.718, 10.282, 23.706], [0.276, 4.997, 19.575], [10.577, 1.533, 21.693], [3.788, 8.564, 18.148], [10.522, 3.293, 23.644], [2.796, 1.531, 21.885], [10.329, 6.676, 12.615], [5.327, 8.523, 21.692], [8.049, 8.536, 21.896], [2.781, 10.446, 17.817], [8.931, 8.592, 18.193], [7.966, 5.693, 13.734], [5.32, 5.027, 21.684], [2.466, 3.285, 23.695], [6.611, 10.19, 20.0], [5.333, 1.422, 19.615], [1.361, 4.815, 17.777], [3.137, 10.295, 14.339], [10.579, 8.547, 21.701], [1.499, 3.268, 19.774], [8.043, 5.037, 21.884], [3.911, 6.78, 22.167], [7.714, 3.282, 23.695], [9.161, 6.786, 22.18], [1.323, 5.034, 23.273], [2.832, 3.26, 18.149], [5.326, 1.524, 21.689], [9.473, 10.248, 20.104], [5.276, 6.773, 23.645], [5.282, 8.645, 19.555], [0.27, 3.318, 14.192], [10.604, 8.42, 19.477], [8.08, 6.643, 18.166], [5.272, 3.281, 23.642], [2.503, 7.858, 14.029], [1.381, 10.067, 19.282], [1.329, 8.536, 23.283], [1.323, 1.534, 23.278], [4.145, 6.866, 20.065], [3.912, 10.281, 22.172], [7.718, 6.778, 23.704], [9.156, 3.286, 22.17], [6.547, 7.04, 19.381], [10.528, 10.294, 23.664], [3.907, 3.281, 22.166], [6.926, 4.703, 18.445], [10.672, 6.119, 15.441], [0.969, 7.835, 17.632], [8.368, 3.262, 18.095], [4.726, 8.694, 15.023], [6.569, 5.03, 23.272], [0.345, 1.435, 19.498], [9.165, 10.286, 22.184], [2.797, 8.533, 21.888], [5.356, 5.227, 19.578], [9.417, 5.166, 18.058], [9.366, 6.756, 20.025], [1.41, 2.25, 12.234], [6.575, 8.828, 15.783], [3.838, 2.708, 14.74], [6.18, 4.934, 13.835], [9.191, 4.3, 11.886], [1.536, 1.61, 17.859], [4.046, 1.563, 18.1], [6.945, 1.837, 18.538], [10.915, 4.26, 15.972], [3.023, 6.795, 16.153], [9.215, 3.314, 16.351], [1.456, 6.691, 19.778], [4.484, 3.312, 19.975], [2.733, 6.799, 18.188], [8.015, 10.417, 18.61], [5.65, 3.53, 15.023], [1.537, 7.808, 11.72], [4.197, 0.9, 15.578], [3.462, 0.832, 11.081], [2.58, 3.424, 16.134], [2.853, 6.99, 10.813], [10.198, 8.998, 14.538], [2.203, 9.59, 16.093], [4.842, 6.32, 14.106]]}, "run_times": ["melt and quench of 2 cells with the learned potential PET-MAD, 64 runs (168 atoms): 2,030 to 7,468 s each on 4 vCPUs (AMD EPYC, Intel Xeon).", "r²SCAN relaxation, 128 runs (168 atoms): 374 to 7,427 s each on 16 vCPUs (AMD EPYC, Intel Xeon).", "HSE06 single point, 3 runs (168 atoms): 549 to 1,929 s each on 16 vCPUs (AMD EPYC, Intel Xeon)."]}